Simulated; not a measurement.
{"property": "core-level binding energies and their shifts (XPS)", "surface": "bare NiSi(010), in the setting Pnma, whose b is the shortest axis", "species": "HCl (hydrogen chloride), after a reaction on the surface. It is split into Cl (bonded to the surface's Si) and H (bonded to the surface's Si). Within the adsorbate 1 Cl–H bond opened.", "structure_from": "r²SCAN+rVV10 in our DFT code relaxed it, after a search with a learned potential. That search was for the whole adsorbate and met this product on the way, so other products may lie lower, and the barrier to it wasn't calculated. In that functional it lies at -2.29 eV from the clean slab and the free adsorbate.", "series": ["Core levels of the products of the adsorption of the hydrides of Si, P, S and Cl on bare NiSi(010), in the setting Pnma, whose b is the shortest axis, changing the element", "Core levels of the products of the adsorption of the hydrogen halides on bare NiSi(010), in the setting Pnma, whose b is the shortest axis, changing the halogen", "Core levels of the products of the adsorption of chlorinating gases on bare NiSi(010), in the setting Pnma, whose b is the shortest axis, changing the gas", "Core levels of the products of the adsorption of HCl on bare silicides and aluminides, changing the compound"], "slab": "The slab was cut from the bulk crystal, with 5 atomic layers. The lowest 2 are held at the bulk's places. Here its cell has 40 Ni, 40 Si, Cl and H in all, on 1.13 nm², which makes 0.89 of the added species per nm². This five-layer slab takes a (1×2) distortion of up to 0.5 Å, which is calculated and not a measured one, and an adsorbate can change it. The clean face is metastable, as a rearranged form of a slab of 80 atoms lies about 0.1 eV lower in r²SCAN+rVV10.", "definition": "A binding energy is the energy that takes one electron out of that atom's core shell, with the other electrons relaxed and the nuclei held, as in the main line of an X-ray photoelectron spectrum (XPS). It counts from the Fermi level. For a shift from a gas, the clean face's work function is added. A shift is this line less the other, so that a positive one is a higher binding energy. Its initial-state part is the change in the depth of the shell's Kohn–Sham level without a hole, and its final-state part is the rest, which is negative where the hole is better screened. Satellites, multiplets and vibrations are left out.", "method": "Plane-wave PAW DFT in VASP 6.6.1, in r²SCAN, RPBE and PBEsol, all on that one structure, with a cutoff of 450 eV, real-space projectors, Gaussian smearing of 0.15 eV, a shifted 3×3 mesh, and the Coulomb kernel cut off across the vacuum. The PAW files are Ni, Si_GW, Cl_GW and H. Each energy is the difference of two self-consistent total energies, with and without the hole (ΔSCF). The hole is spherical and has no spin, and the rest of the core is frozen. The runs have no spin. The electron goes to the Fermi level. Our own classical correction, for a charge and its mirror image with the calculated dipole, takes out the repulsion of the hole's periodic images. Charges are Bader's, from critic2, and count the hole's own. They're only a rough guide to a shift, since a hole makes its atom's basin swell, and the border between two atoms of one element moves easily. So a species' gain of Bader electrons overstates what the hole draws from the slab, most of all where its atom is bonded to the surface. A bond here is a distance within about 0.4 Å of the sum of two covalent radii.", "scale": "The calculation gives only differences, so each functional is made to match one measured line of each element, which no shift depends on: Cl 2p3/2 at 207.39 eV in HCl gas (as given by Beach, 1985); Si 2p3/2 at 107.1 eV in SiH4 gas (our estimate from the 107.3 eV that Ozaki et al., 2016 give for Si 2p, which we take for the doublet's centre); Ni 2p3/2 at 852.8 eV from the Fermi level in NiAl (as given by Hsu et al., 1988).", "known_errors": "Our lab check was on faces of metals, clean and with atoms or small molecules. r²SCAN missed 19 measured shifts of the substrate's own top atoms by 0.07 eV on average, or 20% of their mean size (RPBE by 0.06 eV and PBEsol by 0.06 eV), and by 0.1 at most, and had the right sign in 15 of the 15 of 0.2 eV or more. It missed 34 binding energies by 0.20 eV on average, or 0.05% (RPBE by 0.26 eV and PBEsol by 0.27 eV), and by 0.7 at most. In a change of those from one species or surface to another it missed by 0.29 eV, or 23% of the changes' mean size. That met our own marks. It had no case like this one, with such a species on this sort of substrate, so these values' errors may be larger. The scale of Ni is set in a metallic crystal, and carries over to other materials less well. On such scales r²SCAN's binding energies of gases were off from measurements by -0.1 to +0.1 eV for Sn, -1.2 to -0.3 eV for Ti, -1.1 to -0.3 eV for Cr, +0.3 to +0.4 eV for Fe and +0.2 to +0.9 eV for Co (at most 0.3%), and no other element was tested. A distance between such a line and another element's has that error too, and shifts between like compounds should be surer. On the molecules by which we chose the PAW files, r²SCAN's shifts differed on average from those of all-electron PySCF, whose whole core relaxes, by 0.09 eV for Cl (3%; 7 molecules; 0.03 eV in the final-state part alone), 0.18 eV for Si (7%; 6 molecules; 0.11 eV in the final-state part alone) and 0.08 eV for Ni (8%; 3 molecules; 0.23 eV in the final-state part alone). In tests on Al, Cu or Ru, a line moved by 0.02 eV on average and 0.07 at most with the holes twice as far apart, at the same coverage (6 holes, in PBEsol); by 0.01 eV on average and 0.02 at most with a finer k-mesh (6 holes, in PBEsol); by 0.04 eV on average and 0.14 at most with a cutoff of 600 eV and exact projectors (6 holes, in r²SCAN). At the top of a tall species the holes' distance moved one by 0.11 eV. No thicker slab of a metal was tested. No shift of a surface species from a free molecule was checked against measurements, and such a one also has the error of the face's vacuum level. The lines are for this coverage, and include the field of the species in the other cells. In three PBEsol tests outside metals, a quarter of the coverage moved a line by 0.14 to 0.37 eV, or 14 to 27% of the species' change to the vacuum level. A line also depends on its structure: bonds 0.02 Å shorter moved one molecule's Hf 4f by 0.22 eV.", "substrate": {"about": "Its own lines are of a hole in a supercell of 96 atoms of the bulk crystal, at the slab's calculated lattice. The scales' crystals have lattices of their own, so even a pure metal's line can differ a little from the one that sets its scale.", "binding_energy_eV": {"Ni 2p3/2": {"r²SCAN": 853.74, "RPBE": 853.68, "PBEsol": 853.66}, "Si 2p3/2": {"r²SCAN": 99.57, "RPBE": 99.68, "PBEsol": 99.77}}, "clean_face's_work_function_eV": {"r²SCAN": 4.72, "RPBE": 4.54, "PBEsol": 4.73}, "work_function_with_the_species_in_r²SCAN_eV": 4.94}, "lines": [{"line": "Cl 2p3/2", "atom": "Cl1", "which_is": "Cl, bonded to Si of the surface", "atoms_like_it_with_itself": 1, "bond_lengths_ang": {"surface Si": [2.09]}, "height_over_the_clean_face's_outermost_heavy_atom_ang": 2.1, "binding_energy_eV": {"r²SCAN": 198.63, "RPBE": 198.64, "PBEsol": 198.65}, "shifts": [{"from": "free HCl's Cl bonded to H", "eV": {"r²SCAN": -4.04, "RPBE": -4.21, "PBEsol": -4.01}, "initial-state_part_in_r²SCAN_eV": -0.29, "final-state_part_in_r²SCAN_eV": -3.75}], "in_r²SCAN": {"bader_charge_without_and_with_the_hole_e": [-0.76, -0.08], "species'_gain_of_bader_electrons_with_the_hole": 0.32, "correction_for_the_hole's_images_already_included_eV": -0.03}}, {"line": "Si 2p3/2", "atom": "Si2", "which_is": "surface Si bonded to 4 Ni and Si, and to Cl of the species", "atoms_like_it_with_itself": 1, "bond_lengths_ang": {"Ni": [2.26, 2.37, 2.42, 2.43], "Si": [2.49], "species Cl": [2.09]}, "height_over_the_clean_face's_outermost_heavy_atom_ang": 0.1, "binding_energy_eV": {"r²SCAN": 99.84, "RPBE": 99.89, "PBEsol": 100.0}, "shifts": [{"from": "the substrate's own line", "eV": {"r²SCAN": 0.27, "RPBE": 0.22, "PBEsol": 0.23}, "initial-state_part_in_r²SCAN_eV": 0.18, "final-state_part_in_r²SCAN_eV": 0.09}], "in_r²SCAN": {"bader_charge_without_and_with_the_hole_e": [0.89, 0.11], "correction_for_the_hole's_images_already_included_eV": 0.0}}, {"line": "Si 2p3/2", "atom": "Si3", "which_is": "surface Si bonded to H, 4 Ni and Si", "atoms_like_it_with_itself": 1, "bond_lengths_ang": {"H": [1.5], "Ni": [2.27, 2.39, 2.45, 2.45], "Si": [2.47]}, "height_over_the_clean_face's_outermost_heavy_atom_ang": 0.2, "binding_energy_eV": {"r²SCAN": 99.13, "RPBE": 99.23, "PBEsol": 99.33}, "shifts": [{"from": "the substrate's own line", "eV": {"r²SCAN": -0.44, "RPBE": -0.45, "PBEsol": -0.44}, "initial-state_part_in_r²SCAN_eV": -0.54, "final-state_part_in_r²SCAN_eV": 0.1}], "in_r²SCAN": {"bader_charge_without_and_with_the_hole_e": [0.86, -0.06], "correction_for_the_hole's_images_already_included_eV": 0.0}}], "agreement_of_the_functionals": {"shifts_whose_sign_they_agree_on": 3, "shifts_whose_sign_they_disagree_on": 0, "their_mean_span": "0.09 eV, or 6% of the shifts' mean size"}, "clean_face's_top_atoms'_binding_energies_in_r²SCAN_eV": ["Si bonded to 4 Ni and Si, 0.0 Å deep: 98.99", "Si bonded to 5 Ni, 0.0 Å deep: 99.49", "Si bonded to 6 Ni and Si, 1.7 Å deep: 99.35"], "structure": {"about": "In Å, with z along the outward normal. The atoms with lines are numbered, and the rest of the species and the slab's nearest atoms follow.", "cell_ang": [[10.179, 0.0, 0.0], [0.0, 11.095, 0.0], [0.0, 0.0, 19.0]], "atoms": ["Cl1 0.00 0.00 0.00", "Si2 -0.37 -0.66 -1.95", "Si3 -5.45 -0.64 -1.90", "H -5.06 -0.08 -0.57", "Ni -2.08 -2.13 -2.12", "Ni -7.15 -2.14 -2.09", "Ni -1.95 0.37 -3.39", "Ni -7.03 0.37 -3.39", "Ni 0.51 -2.90 -2.20", "Ni 0.59 0.96 -3.48", "Ni -4.50 0.97 -3.49", "Ni -4.58 -2.91 -2.19", "Si -3.62 -1.23 -3.46", "Si 1.51 -1.24 -3.46", "Si -1.07 -3.14 -3.77", "Si -6.16 -3.12 -3.76", "Si -0.34 -0.16 -5.26", "Si -5.43 -0.16 -5.26"]}, "run_times": ["the ground state of a slab in VASP, in PBEsol and then RPBE and then r²SCAN (82 atoms): 1,219 s on 16 vCPUs (Intel Xeon).", "a core hole of a slab in VASP, in PBEsol and then RPBE and then r²SCAN, 3 runs (82 atoms): 859 to 1,299 s each on 16 vCPUs (Intel Xeon)."]}